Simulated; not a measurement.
{"formula": "RbAgPtBr6", "space_group": "P312", "property": "relaxed structure and formation energy", "method": {"name": "r²SCAN+rVV10", "program": "dft"}, "notes": ["A learned potential took the relaxation's first steps, and DFT finished it. No distortion of lower symmetry was looked for, except any that an order of spins or orbitals brings, so the crystal may be unstable against one.", "The values with spin–orbit coupling rest on a further run, with no atom moved. All the others leave it out.", "The hull is built from a list of measured and predicted phases of these elements, in the same method. Most of those were relaxed by a learned potential and then loosely by DFT, which in a few left the potential's cell as it was.", "In our tests the cohesive energies of 22 transition metals missed by 0.4 eV per atom on average, and a compound carries its elements' errors in proportion.", "The formation energy is relative to bcc Rb, fcc Ag, fcc Pt and solid Br₂.", "Our list of phases has no other structure of this formula, so none was compared.", "r²SCAN+rVV10 puts Cu's and Ag's filled d levels too high, so such a compound's gap is typically 1 to 2 eV too narrow, and can close."], "structure": {"cell": {"a": 7.006, "c": 7.202}, "sites": [["Rb", "1a", 0, 0, 0], ["Ag", "1d", "1/3", "2/3", 0.5], ["Pt", "1f", "2/3", "1/3", 0.5], ["Br", "6l", 0.3856, 0.0383, 0.7003]], "relaxed_in": "r²SCAN+rVV10", "before_relaxation": {"source": "a calculated one from the Alexandria database", "space_group": "P312", "cell": {"a": 7.179, "c": 7.43}, "sites": [["Rb", "1a", 0, 0, 0], ["Ag", "1d", "1/3", "2/3", 0.5], ["Pt", "1f", "2/3", "1/3", 0.5], ["Br", "6l", 0.39, 0.0401, 0.695]]}}, "values": {"formation_energy_eV_per_atom": -0.702, "energy_above_hull_meV_per_atom": 98, "cohesive_energy_eV_per_atom": 2.81, "band_gap_eV": 1.15, "gap_is_direct": false, "least_direct_gap_eV": 1.23, "density_g_per_cm3": 4.71, "volume_Å3_per_atom": 34.01, "magnetic_order": "none", "formation_energy_with_spin_orbit_eV_per_atom": -0.698, "band_gap_with_spin_orbit_eV": 1.15, "least_direct_gap_with_spin_orbit_eV": 1.23, "dimensions_of_bonding": 3, "is_polar": false, "nearest_neighbours_Å": {"Pt–Br": 2.48, "Ag–Br": 2.84, "Rb–Br": 3.36}, "neighbours": {"Rb": "6 Br at 3.36 Å [RbBr₆ octahedron, angles 83 to 102°]", "Ag": "6 Br at 2.84 Å [AgBr₆ octahedron, angles 75 to 96°]", "Pt": "6 Br at 2.48 Å [PtBr₆ octahedron]", "Br": "1 Pt at 2.48 Å, 1 Ag at 2.84 Å (Pt–Br–Ag 99°) and 1 Rb at 3.36 Å"}, "lowest_mixture_of_other_formulas": [{"formula": "Ag2PtBr6", "space_group": "R-3", "share_of_atoms": 0.5, "formation_energy_eV_per_atom": -0.411, "structure_is_from": "our own calculations"}, {"formula": "Rb2PtBr6", "space_group": "Fm-3m", "share_of_atoms": 0.5, "formation_energy_eV_per_atom": -1.187, "structure_is_by_analogy": true}], "energy_above_that_mixture_meV_per_atom": 98}, "notes_on_the_results": {"notes": ["Through its 6 Br, Ag shares edges with 3 Pt. Through its 6 Br, Pt shares edges with 3 Ag. That count leaves out Rb.", "No moments survive from a start with parallel spins.", "The band gap is indirect, from a point near k = (0.33, 0.33, 0.13) to a point near k = (0.67, −0.33, 0.25). The least direct gap lies at a point near k = (0.67, −0.33, 0.08). Here k is in the reciprocal axes of the conventional cell."], "on_the_method": {"known_error": "On compounds with a large volume per atom in our tests, it missed measured formation enthalpies by 0.06 eV per atom and volumes by 1.7% on average. Its competing phases and elements may have used any of our builds. Put on one zero, their energies agreed within 0.13 meV per atom in nine of ten, but about one magnetic run in fifty ended in another state."}}, "run_times": {"relaxation_and_ground_state": ["The learned potential PET-MAD, first guess at the structure, which DFT may not use (9 atoms): 11 s on 4 vCPUs (Intel Xeon).", "r²SCAN+rVV10 single point, 3 runs (9 atoms): from 5 s (3×3×3 k-mesh) to 25 s (150 k-points) on 4 vCPUs, summing to 55 s.", "r²SCAN+rVV10 relaxation (9 atoms, 48 k-points, 6 steps): 13 s on 4 vCPUs (AMD EPYC).", "r²SCAN+rVV10 single point with band energies, 3 runs (9 atoms, 4×4×4 k-mesh): from 9 s (bands at 20 k-points) to 42 s (bands at 35 k-points) on 4 vCPUs, summing to 60 s.", "r²SCAN+rVV10+SOC single point with band energies (9 atoms, 3×3×3 k-mesh, bands at 11 k-points): 10 s on 16 vCPUs (Intel Xeon).", "Together these used 12 vCPU-minutes."]}}